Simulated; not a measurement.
{"series": "Guests making the same hops into vacancies of amorphous W₂C, in which only the guest changes", "guest": "In", "host": "amorphous W₂C", "what": "One In atom on a site of W, hopping into a vacancy of that site's element beside it. A real glass needn't diffuse by vacancies, which can close up, above all when it's warm.", "method": "Plane-wave PAW DFT in our DFT code, in neutral cells at the host's own lattice, with a Gaussian smearing of 0.1 eV and no vibrational terms. r²SCAN relaxed the atoms to about 0.025 eV/Å, and ran climbing-image elastic bands to 0.06, at the one k-point (¼, ¼, ¼) and without the program's default test that a top has only one unstable direction. Its energies are single points with a search for lower electronic states, on a shifted 2×2×2 mesh, with a smooth cutoff centred on 510 eV, and are extrapolated to no smearing. PBEsol and RPBE have the same structures, scaled to the host's volume in that functional, with no relaxation or search of their own, so a very low barrier can come out negative. They start from r²SCAN's state, or for a foreign guest from V to Ni afresh, with a moment on it.", "search": "The learned potential PET-MAD-S 1.6 tried 24 random vacancies, each with up to three of its nearest like atoms. 24 stayed open at both ends of a hop with a barrier, and each took its easiest such hop. r²SCAN ran 12 of them for the host's own atom, and these are among those that it confirmed. So they aren't a fair sample of all its sites, and probably favour that atom over a guest. A guest starts from that atom's band. The potential also relaxed three bowed paths for it, and r²SCAN ran the lowest that went another way, if that was about as low. Other neighbours' hops, and the vacancy's way back round the guest, weren't tried.", "definitions": "The substitution energy is that of exchanging a host atom for the guest, with both elements as reservoirs. It and the binding count from any lower state to which the host relaxed once its atom was put back (host_settled_by_eV). A vacancy's formation energy is against its own element too. The binding is positive where the guest makes the vacancy cheaper to form. The barrier is the path's top over its start. The activation over the host's own atom is the guest's barrier, less that atom's on the same hop and less the binding. An element's reference is its crystal, relaxed in each functional: body-centred tetragonal In; body-centred cubic W. A rate is (kT/h) exp(−barrier/kT), with that prefactor assumed, for a guest that is already at the start. It ignores the hop back, and so is no rate of diffusion. Neighbours lie within 0.45 Å of the sum of the two covalent radii. Charges and volumes are Bader's, and are null where the program warned of unstable basins at or beside the guest, and for Be, whose charges proved erratic. Moments are Hirshfeld's, and in a host that is otherwise no magnet a small one on the cell alone may be an artefact. atoms_near lists those within 3.6 Å of the guest, by their x, y and z from it in Å. band is at the one k-point, and gives each image's distance of the guest from its start in Å, and its energy in eV. Of the other bands, an unfinished one was usually stopped as too high, so its top is no saddle, and one to no well ends under 0.05 eV below its top. band's_warnings are the program's own codes. estimated_change_at_a_relaxed_volume_eV comes from the pressures and the bulk modulus, and isn't included in any value.", "lab_check": "This sort of host hasn't been checked. In metallic glasses, changes between guests in the main method's mean activation over the host's own atom missed those in measured activation energies of diffusion by 105% of their size.", "known_errors": "Sites differ, and one guest's barriers in one host scatter by a median 60% of their mean. A missed path leaves a barrier too high. Twice as many bowed paths from another seed moved 48 barriers by a mean of 0.000 eV (0.0% of their mean size). Going from the one k-point to the mesh moved 1309 barriers of voids and vacancies by a mean of 0.05 eV (5% of their mean size), and a 3×3×3 mesh then moved 16 voids' barriers by a mean of 0.02 eV (1% of their mean size). VASP's r²SCAN, on the same structures, differed from 23 barriers by a mean of 0.005 eV (0.5% of their mean size). The test of a top's order left 13 voids' barriers unchanged, 12 of them in metallic glasses. Three more, in trial cells of nitrides, gave no comparison, as the repeat found a lower start. No larger cell was tried.", "the_host": {"cells": "3 periodic cells with no surface, chosen from four or five for a low energy and no strong Bragg peak, though so small a cell can be partly ordered or demixed. Learned potentials quenched them from the melt (NEP89, under 1 GPa, at about 200 and 800 K/ps). The learned PET-MAD-S 1.6 annealed each briefly and kept whichever of 510 or more local disturbances, swaps of unlike atoms among them, lowered it, and r²SCAN relaxed it to about zero stress. Such a glass can still settle further, and a deposited film can be more porous, less pure or crystalline.", "atoms_in_a_cell": {"C": 36, "W": 72}, "in_r²SCAN_without_spin": {"density_g_cm3": 16.52, "one_cell's_rough_bulk_modulus_GPa": 310, "states_at_the_Fermi_level_per_eV_and_atom": 0.44, "mean_Bader_charges_e": {"C": -1.6, "W": 0.8}}}, "over_the_hops": {"on_W_sites": {"substitution_energy_eV": {"count": 4, "mean": {"r²SCAN": 1.76, "PBEsol": 1.92, "RPBE": 1.95}, "r²SCAN's_range": [1.4, 2.1], "r²SCAN's_standard_error": 0.19, "methods'_agreement_beyond_0.05_eV": {"on_each_member's_sign": {"agree": 4, "disagree": 0}, "on_each_pair's_order": {"agree": 4, "disagree": 0, "too_close_to_tell": 2}}}, "binding_to_the_vacancy_eV": {"count": 1, "mean": {"r²SCAN": -0.43, "PBEsol": -0.38, "RPBE": -0.41}, "methods'_agreement_beyond_0.05_eV": {"on_each_member's_sign": {"agree": 1, "disagree": 0}}}, "barrier_eV": {"count": 1, "mean": {"r²SCAN": 0.72, "PBEsol": 0.61, "RPBE": 0.64}, "methods'_agreement_beyond_0.05_eV": {"on_each_member's_sign": {"agree": 1, "disagree": 0}}}, "activation_over_the_host's_own_atom_eV": {"count": 1, "mean": {"r²SCAN": 0.12, "PBEsol": 0.03, "RPBE": 0.07}, "methods'_agreement_beyond_0.05_eV": {"on_each_member's_sign": {"agree": 0, "disagree": 0, "too_close_to_tell": 1}}}}}, "hops": [{"hop": 1, "cell": 2, "between_sites_of": "W", "no_barrier": "From both sites the guest relaxed to within 1 Å of one place, so it makes no hop between them.", "left_the_site": "With no vacancy beside it, the guest slid 1.0 Å off the site.", "no_binding": "The guest's places with and without the vacancy are 1.5 Å apart, so the difference between two sites might count as binding.", "doubts": ["At the start, the guest lies over 1 Å from its place in the hop of the host's own atom."], "substitution_energy_eV": {"r²SCAN": 1.46, "PBEsol": 1.71, "RPBE": 1.6}, "barrier_of_the_host's_own_atom_eV": {"r²SCAN": 1.32, "PBEsol": 1.24, "RPBE": 1.26}, "vacancy's_formation_energy_with_no_guest_eV": {"r²SCAN": 1.78, "PBEsol": 2.27, "RPBE": 1.76}, "in_r²SCAN": {"with_no_vacancy": {"distance_from_the_site_Å": 1.0, "neighbours": {"C": {"count": 1, "shortest_Å": 2.4, "mean_Å": 2.4}, "W": {"count": 10, "shortest_Å": 2.77, "mean_Å": 3.07}}, "charge_e": 0.61, "volume_Å³": 16.2, "moment_μB": 0.0}, "at_the_start": {"neighbours": {"C": {"count": 3, "shortest_Å": 2.27, "mean_Å": 2.44}, "W": {"count": 7, "shortest_Å": 2.84, "mean_Å": 3.04}}, "charge_e": 0.83, "volume_Å³": 16.9, "moment_μB": 0.0, "atoms_near": "C -0.32 1.57 -1.60; C -0.27 -2.39 -0.64; C 0.54 1.10 2.25; W -0.54 -2.40 1.41; W 1.45 -0.99 2.37; W -2.23 -1.76 -0.84; W 1.67 2.11 -1.30; W 2.46 1.33 1.20; W -2.17 0.67 -2.07; C -1.55 2.63 1.07; W 0.47 3.21 1.08; C 3.26 -0.56 1.19; W 1.63 -3.09 -0.53; W -0.98 -0.40 3.41"}}}, {"hop": 2, "cell": 2, "between_sites_of": "W", "barrier_eV": {"r²SCAN": 0.72, "PBEsol": 0.61, "RPBE": 0.64}, "end_over_start_eV": {"r²SCAN": -0.58, "PBEsol": -0.53, "RPBE": -0.49}, "substitution_energy_eV": {"r²SCAN": 2.1, "PBEsol": 2.22, "RPBE": 2.22}, "binding_to_the_vacancy_eV": {"r²SCAN": -0.43, "PBEsol": -0.38, "RPBE": -0.41}, "activation_over_the_host's_own_atom_eV": {"r²SCAN": 0.12, "PBEsol": 0.03, "RPBE": 0.07}, "barrier_of_the_host's_own_atom_eV": {"r²SCAN": 1.02, "PBEsol": 0.95, "RPBE": 0.97}, "vacancy's_formation_energy_with_no_guest_eV": {"r²SCAN": -0.14, "PBEsol": 0.26, "RPBE": -0.09}, "log10_of_the_hop's_rate_per_s": {"100 °C": {"r²SCAN": 3.2, "PBEsol": 4.7, "RPBE": 4.3, "spread": 1.5}, "400 °C": {"r²SCAN": 7.8, "PBEsol": 8.6, "RPBE": 8.4, "spread": 0.8}}, "in_r²SCAN": {"with_no_vacancy": {"distance_from_the_site_Å": 0.4, "neighbours": {"C": {"count": 2, "shortest_Å": 2.49, "mean_Å": 2.55}, "W": {"count": 10, "shortest_Å": 2.69, "mean_Å": 2.87}}, "charge_e": 0.19, "volume_Å³": 15.2, "moment_μB": 0.0}, "at_the_start": {"neighbours": {"C": {"count": 2, "shortest_Å": 2.36, "mean_Å": 2.45}, "W": {"count": 9, "shortest_Å": 2.67, "mean_Å": 2.91}}, "charge_e": 0.49, "volume_Å³": 15.2, "moment_μB": 0.0, "atoms_near": "C 2.33 0.34 0.17; C -2.19 -1.12 -0.59; C 0.82 -1.20 -2.22; C -0.33 -2.12 1.57; W 1.17 -0.67 2.30; W 1.88 0.65 -1.92; W -0.45 2.58 -1.07; W -1.14 -0.42 -2.57; W -2.71 0.87 -0.43; W -1.12 1.80 1.97; W -2.27 -1.15 1.60; W 1.85 2.45 0.63; W -1.07 -2.95 -0.29; C -0.03 3.30 1.00"}, "at_the_top": {"neighbours": {"C": {"count": 4, "shortest_Å": 2.19, "mean_Å": 2.4}, "W": {"count": 8, "shortest_Å": 2.63, "mean_Å": 3.07}}, "charge_e": 0.9, "volume_Å³": 14.8, "moment_μB": 0.0, "atoms_near": "C 0.37 -0.18 -2.15; C 1.82 1.35 0.37; C -0.84 -1.19 2.00; C -2.59 -0.21 -0.36; W 0.57 0.50 2.52; W -1.55 -2.23 0.06; W 1.36 1.69 -1.71; W -1.61 0.62 -2.36; W -2.72 -0.25 1.80; W 0.77 -2.62 1.92; W 2.24 -1.16 -2.39; W -0.51 -2.11 -2.72; W -3.08 1.78 -0.19"}, "moving_most_across_the_top": "the guest", "at_the_end": {"neighbours": {"C": {"count": 2, "shortest_Å": 2.26, "mean_Å": 2.31}, "W": {"count": 9, "shortest_Å": 2.73, "mean_Å": 2.96}}, "charge_e": 0.47, "volume_Å³": 15.8, "moment_μB": 0.0}, "jump_Å": 2.38, "neighbours_left_behind": 7, "other_atoms_that_moved_over_1_Å": [], "band": [[0.0, 0.0], [0.3, 0.12], [0.7, 0.48], [1.1, 0.7], [1.5, 0.54], [1.8, 0.07], [2.2, -0.39], [2.4, -0.57], [2.4, -0.61]], "moved_with_spin": false, "rise_in_the_cell's_pressure_from_start_to_top_GPa": -0.19, "estimated_change_at_a_relaxed_volume_eV": {"barrier": 0.0}}}, {"hop": 3, "cell": 3, "between_sites_of": "W", "no_barrier": "From both sites the guest relaxed to within 1 Å of one place, so it makes no hop between them.", "no_binding": "The guest's places with and without the vacancy are 1.3 Å apart, so the difference between two sites might count as binding.", "substitution_energy_eV": {"r²SCAN": 1.4, "PBEsol": 1.48, "RPBE": 1.62}, "barrier_of_the_host's_own_atom_eV": {"r²SCAN": 0.36, "PBEsol": 0.34, "RPBE": 0.36}, "vacancy's_formation_energy_with_no_guest_eV": {"r²SCAN": 1.84, "PBEsol": 2.07, "RPBE": 1.82}, "in_r²SCAN": {"with_no_vacancy": {"distance_from_the_site_Å": 0.2, "neighbours": {"C": {"count": 2, "shortest_Å": 2.28, "mean_Å": 2.32}, "W": {"count": 10, "shortest_Å": 2.58, "mean_Å": 3.02}}, "charge_e": 0.51, "volume_Å³": 15.9, "moment_μB": 0.0}, "at_the_start": {"neighbours": {"C": {"count": 1, "shortest_Å": 2.6, "mean_Å": 2.6}, "W": {"count": 9, "shortest_Å": 2.97, "mean_Å": 3.14}}, "charge_e": 0.57, "volume_Å³": 18.2, "moment_μB": 0.0, "atoms_near": "C -1.70 1.85 0.69; C 2.23 0.81 1.51; C -0.02 -0.96 -2.74; W 2.82 0.78 -0.48; W 2.31 -1.29 1.50; W -1.25 0.78 -2.71; W -2.09 -2.01 1.09; W -3.07 0.44 -0.23; W 1.24 2.50 -1.45; W -1.93 0.77 2.43; C 1.74 -2.74 -0.01; W -1.14 -2.49 -1.88; C -2.80 -1.61 -0.81; W -0.16 -1.20 3.11; W -1.64 2.88 -1.09"}}}, {"hop": 4, "cell": 3, "between_sites_of": "W", "no_barrier": "From both sites the guest relaxed to within 1 Å of one place, so it makes no hop between them.", "no_binding": "The guest's places with and without the vacancy are 2.3 Å apart, so the difference between two sites would count as binding.", "doubts": ["At the start, the guest lies over 1 Å from its place in the hop of the host's own atom."], "substitution_energy_eV": {"r²SCAN": 2.07, "PBEsol": 2.29, "RPBE": 2.36}, "barrier_of_the_host's_own_atom_eV": {"r²SCAN": 0.66, "PBEsol": 0.6, "RPBE": 0.65}, "vacancy's_formation_energy_with_no_guest_eV": {"r²SCAN": 0.94, "PBEsol": 1.28, "RPBE": 0.91}, "in_r²SCAN": {"with_no_vacancy": {"distance_from_the_site_Å": 0.3, "neighbours": {"C": {"count": 3, "shortest_Å": 2.33, "mean_Å": 2.42}, "W": {"count": 11, "shortest_Å": 2.65, "mean_Å": 3.01}}, "charge_e": 0.69, "volume_Å³": 14.3, "moment_μB": 0.0}, "at_the_start": {"neighbours": {"C": {"count": 2, "shortest_Å": 2.18, "mean_Å": 2.21}, "W": {"count": 9, "shortest_Å": 2.74, "mean_Å": 3.04}}, "charge_e": 0.67, "volume_Å³": 16.1, "moment_μB": 0.0, "atoms_near": "C 0.85 -1.67 1.11; C -1.13 0.20 -1.94; W 1.83 2.00 0.43; W -0.91 1.94 1.78; W -2.21 -1.44 -0.97; C 2.25 1.15 -1.44; W 1.22 -0.19 2.65; W 0.43 1.60 -2.54; W 0.91 -2.96 -0.56; W -0.19 -1.41 -2.83; W -1.02 -2.52 1.78; C 1.12 1.94 2.43; C -1.20 -3.12 -0.28; W -2.32 1.92 -1.76"}}}], "run_times": ["r²SCAN relaxations and elastic bands in our DFT code, for a hop into a vacancy, 4 runs (107 atoms): 27 to 54 s each on one H200.", "searches for lower electronic states, and single points in r²SCAN, PBEsol and RPBE, in our DFT code, 7 runs (107 to 108 atoms): 27 to 97 s each on one H200.", "a search for paths on the learned potential PET-MAD-S 1.6, 4 runs (107 atoms): 58 to 340 s each on 4 vCPUs (AMD EPYC, Intel Xeon).", "r²SCAN relaxations and elastic bands in our DFT code, for a hop into a vacancy, 4 runs (107 atoms): 17 to 26 s each on one H100.", "searches for lower electronic states, and single points in r²SCAN, PBEsol and RPBE, in our DFT code, 8 runs (107 to 108 atoms): 28 to 87 s each on one H100.", "r²SCAN relaxations in our DFT code, of a guest on the host's site, 4 runs (108 atoms): 82 to 962 s each on 8 vCPUs (AMD EPYC, Intel Xeon).", "r²SCAN relaxation of an element's crystal in our DFT code, 2 runs (1 atoms): 9 to 19 s each on 8 vCPUs (AMD EPYC).", "PBEsol relaxation of an element's crystal in our DFT code, 2 runs (1 atoms): 7 to 16 s each on 8 vCPUs (AMD EPYC).", "RPBE relaxation of an element's crystal in our DFT code, 2 runs (1 atoms): 8 to 20 s each on 8 vCPUs (AMD EPYC)."]}